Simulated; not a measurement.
{"material": "amorphous C₇₁H₁₅Si₁₄ at 2.812 g/cm³", "nominal_atomic_percent": {"C": 71.0, "H": 15.0, "Si": 14.0}, "how_its_cells_were_made": "Learned potentials (NEPs) cooled 6 melts of about 112 atoms (starting temperature 4000 K) at 35 to 140 K/ps, at the stated density. Of several coolings of each, the amorphous one of lowest energy was annealed by the learned potential PET-MAD. The amorphous ones were 5 from NEP89. VASP, in r²SCAN+rVV10 without spin, then relaxed each glass's atoms at 0 K. Springs hindered gas molecules from forming while it was hot. The density is an input. So fast a quench leaves far more dangling bonds than a real film has, and the composition may really crystallise or unmix.", "remarks": ["Some of these results are doubtful; see the notes after them."], "cell": "Number 5 of 5. One cell's values scatter about the glass's.", "atoms_in_the_cell": {"C": 82, "H": 18, "Si": 16}, "structure": {"method": "A learned potential's quench, last relaxed in r²SCAN+rVV10 by our DFT code.", "cubic_cell_side_angstrom": 9.501, "positions_angstrom": {"C": [[5.12, 1.51, 4.87], [1.03, 2.92, 2.38], [9.12, 9.27, 4.38], [1.88, 7.93, 8.43], [0.82, 9.28, 5.27], [3.54, 3.75, 0.95], [2.85, 4.44, 7.3], [0.84, 0.61, 0.86], [2.02, 3.84, 2.67], [7.81, 7.8, 8.3], [0.56, 2.1, 3.49], [0.58, 6.83, 4.05], [1.13, 5.29, 8.97], [4.3, 4.04, 3.36], [7.6, 4.9, 2.65], [2.76, 2.57, 4.59], [6.58, 7.02, 7.94], [0.19, 6.32, 5.44], [5.04, 8.75, 5.91], [9.13, 0.86, 3.26], [6.86, 6.86, 1.28], [2.99, 3.57, 3.66], [3.81, 8.51, 6.64], [3.37, 5.9, 1.86], [6.89, 6.38, 2.7], [9.11, 8.32, 2.01], [2.16, 5.44, 7.97], [6.48, 0.26, 8.19], [9.04, 7.08, 8.48], [7.63, 7.25, 3.8], [5.52, 6.09, 3.28], [1.5, 1.97, 4.62], [2.2, 2.47, 8.81], [6.7, 3.74, 2.89], [7.28, 2.55, 3.72], [5.72, 0.56, 5.88], [4.56, 1.75, 7.71], [0.57, 7.9, 9.18], [3.4, 7.12, 6.75], [3.84, 4.81, 6.43], [3.9, 8.02, 3.04], [0.63, 7.44, 1.24], [1.92, 7.96, 1.73], [2.41, 6.77, 7.68], [2.93, 0.61, 2.4], [5.1, 0.76, 3.52], [2.49, 4.69, 1.52], [4.53, 5.25, 2.53], [5.63, 3.96, 4.09], [9.29, 5.72, 8.53], [0.27, 0.13, 2.13], [3.6, 2.16, 6.81], [4.17, 6.12, 6.18], [4.84, 7.32, 3.71], [3.41, 2.76, 0.07], [8.97, 7.9, 3.52], [5.52, 6.34, 5.63], [0.36, 5.99, 1.6], [2.49, 3.01, 7.4], [6.49, 0.29, 0.26], [2.98, 7.29, 2.2], [5.51, 7.75, 4.93], [6.48, 0.04, 3.34], [4.48, 1.91, 9.14], [6.0, 3.28, 1.63], [1.32, 5.17, 0.79], [6.63, 6.17, 6.67], [1.07, 1.16, 5.75], [7.58, 1.21, 3.02], [8.76, 4.91, 3.54], [1.78, 9.41, 1.87], [3.88, 9.45, 3.12], [5.83, 1.24, 7.25], [6.13, 2.66, 4.74], [7.84, 9.2, 7.65], [6.79, 8.32, 4.39], [3.79, 2.03, 5.44], [8.87, 0.53, 8.38], [0.29, 5.76, 3.09], [4.68, 3.9, 1.82], [0.22, 9.38, 9.24], [5.97, 5.36, 4.55]], "H": [[2.2, 1.39, 8.65], [1.75, 8.73, 7.71], [4.38, 6.57, 9.13], [0.67, 8.63, 6.13], [1.57, 2.97, 6.81], [0.39, 7.02, 6.24], [0.8, 5.44, 5.66], [6.35, 8.97, 2.42], [5.45, 2.3, 9.43], [3.02, 1.67, 2.24], [1.58, 7.24, 4.03], [1.74, 8.94, 4.78], [4.34, 4.03, 5.87], [1.82, 1.11, 6.52], [2.67, 8.29, 9.09], [5.09, 1.56, 2.77], [3.11, 9.31, 6.83], [3.72, 6.1, 0.85]], "Si": [[6.62, 4.07, 0.01], [7.0, 1.73, 1.28], [7.61, 8.37, 0.74], [6.87, 2.57, 6.45], [4.61, 0.04, 0.31], [5.28, 8.35, 7.81], [6.29, 4.47, 7.34], [8.52, 4.18, 7.82], [7.84, 5.93, 5.15], [8.41, 2.27, 9.06], [5.79, 6.21, 9.45], [9.19, 2.38, 6.43], [8.85, 3.31, 4.39], [0.83, 2.46, 0.6], [7.6, 9.4, 5.66], [8.16, 5.48, 0.94]]}}, "density": {"method": "It's an input.", "g_per_cm3": 2.81}, "pressure": {"method": "The static pressure at that density, in r²SCAN+rVV10 by our DFT code.", "known_error": "It was within 1.5 GPa of VASP's in 19 films. It depends on the quench, and isn't a prediction of a deposited film's stress.", "caution": "Some of these results are doubtful; see the notes after them.", "gpa": 15.5, "notes_on_the_results": {"caution": ["At this density the quenched network is strongly compressed, so the values below aren't those of a film that is free of stress."]}}, "thermal_conductivity": {"method": "Calculated by the harmonic theory of Allen and Feldman, in r²SCAN+rVV10 without spin, by our plane-wave PAW DFT code. That relaxed the cell's atoms again at its volume, to 0.003 eV/Å, and found its force constants by perturbation theory, at 500 eV and the k-point (¼, ¼, ¼). They were interpolated to 4×4×4 wavevectors. The long-ranged forces of the Born charges are left out in this cell, where the filled and empty levels at that k-point, which may be a defect's, lie within 0.5 eV, and the levels there are smeared by 0.05 eV. A mode's diffusivity sums its couplings to the others by the heat flux, and we gave that sum's delta function a Gaussian's standard deviation of 2.4 meV, which is four spacings of the lower half of the modes. The modes have Bose–Einstein statistics, and the structure is frozen at every temperature. Anharmonicity, the long free paths of sound waves, any electrons' heat and a film's interfaces are left out.", "known_error": "It failed its check, and can read far too low. For 17 films of silicon nitride, silicon and carbon at room temperature, it gave a median 0.7 of the measured value, and 0.4 to 1.0 for eight in ten. It told them apart no better than one constant does. Hydrogenated silicon came out at a third of the measured value, and a bulk diamond-like carbon at under a tenth. Three carbon films read 0.8 to 1.5 at room temperature, and 0.4 to 0.9 at 100 K.", "cautions": ["Some of these results are doubtful; see the notes after them."], "at_300_k_w_per_m_k": 1.25, "along_x_y_and_z_at_300_k_w_per_m_k": [1.3, 1.29, 1.17], "by_temperature_w_per_m_k": {"100 K": 0.362, "150 K": 0.624, "200 K": 0.867, "250 K": 1.08, "300 K": 1.25, "400 K": 1.51, "500 K": 1.68, "600 K": 1.79}, "notes_on_the_results": {"cautions": ["In this cell, halving or doubling the Gaussian changes the value at 100 K by 19%."]}}, "notes_on_the_results": {"remarks": ["1 of the 6 melts ended with crystallites or stacked layers, and is left out."]}, "run_times": ["r²SCAN+rVV10 relaxation, perturbation theory and Allen–Feldman sums in our DFT code (116 atoms): 493 s on 16 vCPUs (AMD EPYC)."]}